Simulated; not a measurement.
{"material": "amorphous Zn₅₈Ga₃₃In₉ oxide", "family": "amorphous oxide semiconductors", "design": {"base": "Zn", "second": "In", "second_percent": 9, "third": "Ga", "third_percent": 33, "fourth": null, "fourth_percent": 0}, "nominal_atomic_percent": {"Ga": 14.93, "In": 4.07, "O": 54.75, "Zn": 26.24}, "method": "One cell of this glass, which learned potentials quenched from the melt and DFT then relaxed. One cell's values scatter about the glass's. Springs kept the hot anions from pairing. So fast a quench leaves more disorder than a real glass has, and the composition may really crystallise or unmix. VASP then calculated the cells in r²SCAN+rVV10 at one k-point, without spin. A cell counts as relaxed if no force is over 0.15 eV/Å. A learned potential proposes how the ions follow a strain or a field, and directions in which it slides are pinned. That can leave one cell's modulus a fifth too high. The moduli are Voigt's averages, an upper bound. Neighbours are counted within 1.32 times the cation's usual distance to its three nearest anions, and their means are over the cations. The mean bond length averages each kind of bond's median. The formation energy is from the elements' crystals and molecules, whose runs had their own cutoff and k-meshes, with no correction. The electrons' responses are plain r²SCAN's. ε∞ is from our DFT code, by perturbation theory on a 3×3×3 mesh, with the cells as VASP had relaxed them. The ions' part of κ is VASP's, with Born charges from a finite field at one k-point. The spectrum is VASP's, of independent electrons on a 3×3×3 mesh, with the empty bands raised by HSE06's shift. Tauc's line is fitted where α is 30,000 to 200,000 per cm, and no gap is given where it ends well below the cells' lowest transitions. The index is at 633 nm, from our DFT code's ε∞, with that spectrum's dispersion.", "check_against_measurements": {"summary": "Against measurements on dense films and bulk glasses of oxides and oxynitrides, this method's mean error, and its root-mean-square error in a change, were: density 1% low and 5% (45 cases); Young's modulus 18% low and 21% (29 cases); index 1% high and 3% (34 cases); dielectric constant κ 3% low and 37% (76 cases); Tauc gap 13% low and 23% (31 cases, and 1 with no value). Over amorphous materials of all sorts, they were 1% high and 2% for 50 bond lengths, and 1% high and 13% for 53 coordination numbers. No formation energy or thermal conductivity was compared. Those cases had ε∞ from VASP's finite field at one k-point, so the index and κ with our DFT code's ε∞ haven't been compared with measurements.", "properties": {"density": {"bar": "met", "least_change_taken_as_resolved": "12%"}, "Young's modulus": {"bar": "missed, with an error in a change of 21% (23% among films), against a bar of 11% and 64% for predicting no change", "least_change_taken_as_resolved": "26%"}, "refractive index": {"bar": "missed, with an error in a change of 4.1% among films, against a bar of 3.5% and 19% for predicting no change", "least_change_taken_as_resolved": "7%"}, "dielectric constant κ": {"bar": "missed, with an error in a change of 37% (45% among films), against a bar of 15% and 90% for predicting no change", "least_change_taken_as_resolved": "57%"}, "mean bond length": {"bar": "missed, with an error in a change of 2.7% among films, against a bar of 2% and 22% for predicting no change", "least_change_taken_as_resolved": "4%"}, "mean coordination number": {"bar": "missed, with an error in a change of 13% (15% among films), against a bar of 10% and 69% for predicting no change", "least_change_taken_as_resolved": "17%"}}}, "atoms_in_the_cell": {"Ga": 16, "In": 4, "O": 57, "Zn": 27}, "density_g_per_cm3": 5.57, "youngs_modulus_gpa": 93.204, "mean_coordination": 4.362, "mean_bond_length_angstrom": 1.965, "formation_energy_ev_per_atom": -1.747, "static_dielectric_constant": 12.606, "refractive_index": 2.038, "bulk_modulus_gpa": 95.366, "shear_modulus_gpa": 34.853, "electronic_dielectric_constant": 3.964, "hse06_gap_between_levels_at_gamma_ev": 2.762, "failures": [], "structure_from_the_learned_potential": {"cubic_cell_side_angstrom": 10.85, "positions_angstrom": {"Ga": [[7.957, 10.076, 1.14], [5.537, 7.703, 10.247], [10.696, 4.037, 10.188], [6.887, 0.386, 6.552], [6.582, 5.743, 4.621], [10.586, 7.375, 7.829], [5.192, 9.045, 6.037], [6.288, 4.806, 10.798], [8.394, 2.929, 1.475], [10.547, 8.807, 1.341], [10.187, 0.905, 0.282], [4.907, 3.673, 2.911], [3.226, 1.37, 1.663], [6.145, 1.335, 0.827], [10.484, 2.883, 7.051], [3.137, 9.812, 3.777]], "In": [[9.684, 5.765, 2.314], [4.24, 10.762, 9.21], [0.56, 8.279, 4.615], [8.996, 0.276, 3.637]], "O": [[10.196, 9.128, 8.268], [6.912, 3.068, 0.422], [8.847, 8.318, 0.68], [6.839, 4.293, 8.886], [10.248, 10.57, 1.784], [9.849, 3.664, 8.601], [3.421, 8.641, 2.389], [2.5, 6.132, 1.282], [2.016, 6.659, 4.667], [7.047, 8.192, 9.259], [7.927, 1.196, 1.953], [2.852, 1.669, 5.662], [5.053, 6.607, 4.069], [7.04, 8.782, 6.12], [9.027, 6.502, 8.346], [1.669, 4.189, 9.732], [7.712, 9.356, 2.909], [10.713, 7.624, 2.722], [0.178, 1.169, 6.848], [1.828, 9.818, 5.065], [6.106, 10.32, 0.993], [6.239, 2.23, 6.889], [5.704, 7.694, 1.25], [0.236, 4.862, 3.614], [4.874, 9.748, 4.377], [9.724, 9.596, 4.994], [3.713, 4.873, 6.869], [4.94, 1.946, 2.155], [6.201, 3.968, 4.208], [4.933, 4.779, 1.392], [1.078, 4.022, 6.533], [2.407, 2.778, 0.901], [7.732, 5.755, 0.667], [0.632, 0.871, 9.895], [10.517, 1.61, 4.031], [3.282, 1.71, 8.418], [4.027, 8.661, 9.849], [8.257, 0.229, 7.686], [8.671, 0.052, 10.493], [1.046, 8.65, 0.081], [10.443, 5.694, 0.22], [5.19, 10.595, 7.118], [2.384, 9.933, 8.197], [7.992, 6.636, 3.725], [1.412, 6.833, 8.565], [7.475, 0.922, 4.907], [3.259, 0.21, 0.23], [2.456, 0.475, 2.997], [4.289, 7.705, 6.862], [10.0, 2.755, 0.537], [6.845, 5.759, 6.495], [5.813, 1.126, 9.838], [8.662, 4.023, 2.853], [10.443, 7.058, 6.041], [3.275, 4.061, 3.701], [5.112, 5.951, 9.757], [9.056, 3.574, 6.001]], "Zn": [[2.016, 5.436, 3.051], [2.921, 9.212, 0.649], [8.688, 6.808, 10.214], [3.123, 4.472, 0.516], [7.43, 7.302, 1.94], [0.814, 9.898, 9.34], [2.119, 4.929, 8.022], [4.254, 6.757, 2.228], [5.371, 5.212, 7.858], [4.407, 1.748, 6.773], [8.253, 9.736, 9.041], [2.159, 2.079, 9.946], [7.318, 2.822, 5.274], [9.96, 3.369, 4.147], [0.528, 5.506, 5.443], [7.365, 7.413, 7.464], [2.832, 3.59, 5.51], [8.362, 4.704, 7.639], [1.353, 0.976, 4.532], [6.64, 2.42, 8.816], [5.603, 9.363, 2.595], [1.993, 0.691, 7.219], [8.2, 8.397, 4.613], [3.738, 6.41, 5.496], [2.964, 8.092, 8.19], [9.852, 10.486, 6.747], [1.298, 6.669, 10.668]]}}, "structure_relaxed_by_dft": {"cubic_cell_side_angstrom": 10.822, "positions_angstrom": {"Ga": [[7.913, 10.037, 1.123], [5.52, 7.682, 10.218], [10.686, 4.029, 10.179], [6.872, 0.381, 6.542], [6.577, 5.722, 4.601], [10.558, 7.36, 7.806], [5.187, 9.019, 6.035], [6.28, 4.794, 10.765], [8.357, 2.921, 1.481], [10.524, 8.783, 1.341], [10.165, 0.911, 0.291], [4.884, 3.656, 2.899], [3.176, 1.374, 1.664], [6.111, 1.321, 0.822], [10.465, 2.856, 7.038], [3.128, 9.818, 3.804]], "In": [[9.639, 5.745, 2.305], [4.235, 10.727, 9.184], [0.569, 8.26, 4.605], [8.964, 0.262, 3.616]], "O": [[10.162, 9.114, 8.247], [6.884, 3.051, 0.41], [8.826, 8.293, 0.672], [6.845, 4.283, 8.869], [10.236, 10.548, 1.791], [9.837, 3.633, 8.595], [3.417, 8.637, 2.408], [2.499, 6.134, 1.276], [2.007, 6.644, 4.662], [7.03, 8.179, 9.23], [7.883, 1.181, 1.952], [2.889, 1.65, 5.622], [5.058, 6.615, 4.049], [7.048, 8.787, 6.12], [9.009, 6.473, 8.332], [1.691, 4.206, 9.711], [7.674, 9.315, 2.899], [10.679, 7.598, 2.724], [0.209, 1.151, 6.774], [1.826, 9.799, 5.108], [6.059, 10.272, 0.971], [6.245, 2.236, 6.878], [5.679, 7.664, 1.248], [0.222, 4.851, 3.596], [4.874, 9.754, 4.383], [9.714, 9.577, 4.966], [3.714, 4.838, 6.843], [4.905, 1.924, 2.156], [6.168, 3.949, 4.205], [4.919, 4.76, 1.374], [1.079, 4.002, 6.505], [2.357, 2.791, 0.912], [7.725, 5.74, 0.692], [0.612, 0.894, 9.841], [10.466, 1.612, 3.992], [3.271, 1.705, 8.393], [4.003, 8.638, 9.833], [8.254, 0.275, 7.685], [8.645, 0.064, 10.467], [1.043, 8.633, 0.069], [10.425, 5.689, 0.23], [5.174, 10.564, 7.128], [2.386, 9.893, 8.171], [8.002, 6.608, 3.719], [1.413, 6.81, 8.531], [7.459, 0.908, 4.889], [3.228, 0.22, 0.217], [2.4, 0.471, 2.996], [4.295, 7.658, 6.849], [9.982, 2.762, 0.566], [6.835, 5.749, 6.478], [5.802, 1.118, 9.798], [8.6, 4.017, 2.869], [10.391, 7.045, 6.012], [3.258, 4.073, 3.684], [5.086, 5.927, 9.72], [9.032, 3.566, 5.997]], "Zn": [[1.99, 5.432, 3.029], [2.907, 9.186, 0.659], [8.679, 6.778, 10.194], [3.118, 4.47, 0.489], [7.402, 7.308, 1.952], [0.819, 9.89, 9.311], [2.124, 4.916, 7.985], [4.235, 6.736, 2.221], [5.368, 5.184, 7.831], [4.412, 1.793, 6.782], [8.243, 9.719, 9.014], [2.161, 2.072, 9.92], [7.302, 2.81, 5.252], [9.917, 3.366, 4.14], [0.508, 5.488, 5.428], [7.357, 7.393, 7.448], [2.816, 3.568, 5.48], [8.352, 4.689, 7.612], [1.314, 0.988, 4.543], [6.706, 2.392, 8.803], [5.553, 9.334, 2.588], [2.026, 0.648, 7.151], [8.197, 8.362, 4.61], [3.735, 6.376, 5.47], [2.965, 8.051, 8.171], [9.826, 10.46, 6.724], [1.306, 6.658, 10.627]]}}, "run_times": ["r²SCAN response to a field in our DFT code, 4 runs (95 to 104 atoms): 25 to 34 s each on one H100."]}